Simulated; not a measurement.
{"material": "amorphous Al₃₇Si₃₄La₂₉ oxide", "nominal_atomic_percent": {"Al": 13.86, "La": 10.86, "O": 62.55, "Si": 12.73}, "how_its_cells_were_made": "The learned potential PET-MAD-S 1.6 cooled 6 melts of about 102 atoms (starting temperature 3900 to 4200 K) at 85 to 93 K/ps, with its pressure corrected to DFT's, to 45% of their starting temperature, and then to 300 K in a few ps. VASP, in r²SCAN+rVV10 without spin, then relaxed each glass's atoms and volume at 0 K. Springs kept the hot anions from pairing. So fast a quench leaves more disorder than a real glass has, and the composition may really crystallise or unmix.", "cell": "Number 1 of 6. One cell's values scatter about the glass's.", "atoms_in_the_cell": {"Al": 13, "La": 11, "O": 62, "Si": 13}, "structure": {"method": "A learned potential's quench, last relaxed in r²SCAN+rVV10 by our DFT code.", "cubic_cell_side_angstrom": 10.938, "positions_angstrom": {"Al": [[3.48, 2.11, 7.26], [8.46, 9.54, 6.53], [0.23, 8.6, 1.04], [4.13, 7.07, 4.43], [5.76, 10.52, 0.92], [2.39, 5.62, 7.02], [4.85, 4.66, 6.43], [9.57, 5.83, 4.31], [1.78, 9.03, 6.84], [2.4, 2.06, 2.66], [3.26, 9.21, 2.58], [2.68, 7.18, 0.53], [6.67, 2.92, 7.8]], "La": [[0.9, 4.95, 1.98], [8.09, 2.81, 2.8], [3.02, 4.06, 9.75], [9.18, 1.29, 9.56], [5.25, 10.51, 8.22], [10.4, 9.8, 3.98], [7.46, 6.46, 8.85], [2.29, 10.81, 10.26], [5.63, 6.31, 1.22], [5.57, 10.32, 4.58], [0.01, 3.38, 6.3]], "O": [[4.82, 5.61, 3.38], [9.93, 4.5, 3.27], [3.41, 3.97, 7.33], [7.77, 7.31, 0.13], [9.32, 2.35, 0.81], [3.87, 7.86, 1.62], [9.96, 0.69, 2.66], [7.14, 4.21, 1.05], [6.79, 10.15, 6.69], [1.43, 5.06, 5.47], [0.98, 4.88, 8.08], [7.4, 9.9, 0.61], [10.32, 7.49, 8.33], [7.11, 1.25, 4.55], [7.27, 2.91, 9.5], [4.78, 3.57, 5.08], [3.4, 1.67, 1.28], [0.98, 7.04, 0.94], [7.02, 8.1, 2.41], [5.35, 7.92, 9.01], [0.22, 0.77, 0.08], [1.47, 10.24, 5.59], [3.96, 6.12, 5.98], [5.84, 5.17, 9.99], [8.13, 7.72, 6.96], [2.86, 8.27, 10.09], [4.72, 10.23, 2.32], [5.21, 2.01, 7.73], [9.56, 8.65, 1.82], [1.59, 7.36, 6.24], [1.56, 9.51, 1.89], [10.73, 9.15, 10.41], [10.2, 8.65, 6.07], [7.95, 1.89, 7.2], [2.82, 3.69, 3.19], [6.25, 1.24, 1.36], [0.93, 9.69, 8.23], [9.17, 2.65, 5.04], [9.25, 0.11, 5.78], [5.23, 3.14, 2.6], [0.74, 4.27, 10.59], [5.04, 3.01, 10.87], [3.38, 8.92, 7.63], [9.8, 5.84, 6.11], [0.83, 2.44, 2.04], [9.18, 9.94, 8.35], [2.58, 0.79, 3.8], [10.93, 6.94, 3.98], [3.57, 8.84, 4.28], [4.74, 10.64, 10.45], [3.28, 5.53, 0.54], [8.07, 9.06, 4.56], [5.8, 7.78, 4.66], [10.5, 2.86, 8.6], [2.81, 1.57, 8.83], [2.48, 6.62, 3.69], [9.37, 5.13, 9.23], [1.94, 1.95, 6.14], [3.17, 6.3, 8.49], [7.96, 6.32, 4.03], [6.38, 4.57, 7.26], [3.86, 0.44, 6.17]], "Si": [[3.76, 7.78, 8.79], [4.36, 4.07, 3.63], [10.79, 4.4, 9.22], [9.71, 7.29, 6.82], [2.43, 0.58, 5.39], [6.47, 3.81, 10.59], [10.49, 9.06, 8.83], [8.05, 8.52, 1.16], [7.27, 7.76, 4.02], [8.29, 1.42, 5.65], [1.35, 6.56, 4.8], [10.58, 1.5, 1.4], [4.94, 2.17, 1.32]]}}, "density": {"method": "The volume that VASP's r²SCAN+rVV10 gave after the learned potential's quench.", "known_error": "It was 4% from the measured density (root mean square) in 45 oxide glasses and dense films.", "g_per_cm3": 4.11}, "thermal_conductivity": {"method": "Calculated by the harmonic theory of Allen and Feldman, in r²SCAN+rVV10 without spin, by our plane-wave PAW DFT code. That relaxed the cell's atoms again at its volume, to 0.003 eV/Å, and found its force constants by perturbation theory, at 500 eV and Γ. They were interpolated to 4×4×4 wavevectors, with the long-ranged forces of the Born charges. A mode's diffusivity sums its couplings to the others by the heat flux, and we gave that sum's delta function a Gaussian's standard deviation of 1.3 meV, which is four spacings of the lower half of the modes. The modes have Bose–Einstein statistics, and the structure is frozen at every temperature. Anharmonicity, the long free paths of sound waves, any electrons' heat and a film's interfaces are left out.", "known_error": "It usually reads low, and it failed its check on films. For about 55 bulk oxide glasses at room temperature, it gave a median 0.8 of the measured value, and 0.65 to 1.1 for eight in ten. About a quarter of those were measured as diffusivities, which we multiplied by our own heat capacities. For 19 oxide and nitride films the median was 0.8 too, but that range was 0.5 to 1.6, and it predicted the changes between one laboratory's films no better than assuming none. In–Zn and In–Ga–Zn oxides read 0.45 to 0.75, and no oxide of Hf or Zr could be checked. Other temperatures are nearly unchecked, and the cold values can be much lower still, as Si₃N₄'s was at 100 K.", "at_300_k_w_per_m_k": 0.755, "along_x_y_and_z_at_300_k_w_per_m_k": [0.749, 0.7, 0.815], "by_temperature_w_per_m_k": {"100 K": 0.381, "150 K": 0.525, "200 K": 0.627, "250 K": 0.701, "300 K": 0.755, "400 K": 0.826, "500 K": 0.868, "600 K": 0.895}}, "dielectric_response": {"method": "Perturbation theory in r²SCAN+rVV10 by our DFT code, on a shifted 2×2×2 mesh, with the ions' part from the harmonic modes at Γ. One soft mode can dominate that part in a cell.", "known_error": "These weren't themselves checked against measurements. In 356 oxide cells both constants were a median 2% above those of a method in VASP, whose static constant erred by about 25% against measured oxides. That one was 1.6 to 1.8 times too high for five of nine films with much La or Zr, and only 0.4 to 0.6 of the four highest measured constants, those of Nb₂O₅, SrTa₂O₆, LaLuO₃ and a bismuth borate.", "electronic_dielectric_constant": 3.08, "static_dielectric_constant": 11.3, "mean_born_charges_e": {"Al": 2.78, "La": 4.05, "O": -1.96, "Si": 3.15}}, "run_times": ["r²SCAN+rVV10 relaxation, perturbation theory with a field and Allen–Feldman sums in our DFT code (99 atoms): 457 s on 16 vCPUs (AMD EPYC)."]}